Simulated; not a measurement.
{"formula": "Sr2Zn3In", "space_group": "Cm", "property": "Bader charges", "method": {"name": "r²SCAN, with Bader's analysis of the density", "program": "our DFT code", "known_error": "In our tests on over 100 crystals, our DFT code's and VASP's mean charges of an element differed by 0.01 e in the median, and by about 0.3 e at most, in perchlorates, where our DFT code's match a calculation with all the electrons."}, "notes": ["A Bader charge is not an oxidation state: in a salt it's usually smaller, and in an alloy it also counts how the atoms share the space.", "Our own script averages the atoms' charges, and gives any maximum of the density on a bond between two like atoms of a non-metal or metalloid to those atoms.", "Electrons between the atoms, as in an electride, count as an atom's unless the density has a maximum there."], "values": {"mean_charges_e": {"Sr": 1.33, "Zn": -0.61, "In": -0.83}, "mean_basin_volumes_Å3": {"Sr": 20.6, "Zn": 25.8, "In": 33.0}}, "structure": {"cell": {"a": 11.183, "b": 4.752, "c": 7.905, "beta": 133.81}, "sites": [["Sr", "2a", 0, 0, 0], ["Sr", "2a", 0.0867, 0, 0.5908], ["Zn", "2a", 0.3707, 0, 0.1767], ["Zn", "2a", 0.3897, 0, 0.5987], ["Zn", "2a", 0.7097, 0, 0.0221], ["In", "2a", 0.7084, 0, 0.4021]], "relaxed_in": "r²SCAN", "starting_structure": "a calculated one from the Alexandria database"}, "ground_state": {"method": "r²SCAN", "program": "our DFT code", "energy_above_hull_meV_per_atom": 16, "magnetic_order": "none"}, "run_times": {"this_property": ["Our DFT code, r²SCAN single point with Bader charges (6 atoms, 576 k-points): 41 s on 4 vCPUs (AMD EPYC)."]}}